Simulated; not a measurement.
{"formula": "Li2Pd(SO4)2", "space_group": "P-1", "property": "refractive index and optical absorption", "method": {"name": "r²SCAN by independent particles, moved to HSE06's gap, without excitons, local fields, phonons or spin–orbit coupling", "program": "dft", "known_error": "In our tests on 54 crystals with direct gaps over 1.2 eV, it missed the refractive index measured below the gap by 3% on average, while Abbe numbers were about a quarter too high, and absorption near the edge was often only half the measured."}, "notes": ["If this gap lies between the filled and the empty d levels of Pd, excitations within that shell can absorb light far below it.", "The onsets share the error of HSE06's gap. We have no test on such crystals, and in our tests on nine compounds of Pd, Pt or Ir without moments, none an oxide, fluoride or chloride, HSE06 missed the measured gap by 0.3 eV on average, either way.", "Coordinates of k are in the reciprocal axes of the conventional cell.", "The remaining notes are on the crystal's structure and ground state.", "In our tests on compounds of Rh, Ir, Pd, Pt or Au with oxygen or a halogen, the gap in r²SCAN was typically 30 to 50% narrower than HSE06's, which may itself be too wide."], "caution": "Some of these results are doubtful; see the notes after them.", "structure": {"cell": {"a": 4.809, "b": 5.431, "c": 6.441, "alpha": 72.64, "beta": 87.32, "gamma": 67.18}, "sites": [["Li", "2i", 0.2987, 0.2438, 0.3125], ["Pd", "1a", 0, 0, 0], ["S", "2i", 0.3558, 0.3509, 0.7676], ["O", "2i", 0.1487, 0.6359, 0.6594], ["O", "2i", 0.2416, 0.236, 0.9833], ["O", "2i", 0.3485, 0.6391, 0.1723], ["O", "2i", 0.4077, 0.1621, 0.6358]], "relaxed_in": "r²SCAN", "starting_structure": "a guess, made by putting other elements into another crystal's structure, and relaxing or resizing it with learned potentials"}, "values": {"refractive_index_at_long_wavelengths": 1.75, "electronic_permittivity": 3.05, "refractive_index_at_589_nm": 1.78, "refractive_index_at_589_nm_by_polarisation": {"at 17° from c": 1.64, "at 29° from b": 1.82, "at 18° from a": 1.88}, "birefringence_at_long_wavelengths": 0.205, "birefringence_at_589_nm": 0.243, "abbe_number": 30, "onset_of_direct_absorption_at_1_per_μm_eV": 4.02, "onset_above_band_gap_eV": 0.35, "onset_of_direct_absorption_at_10_per_μm_eV": 4.09, "direct_absorption_at_589_nm_per_μm": 0, "efficiency_of_an_ideal_solar_cell_0.5_μm_thick_by_direct_absorption_percent": 0.3}, "ground_state": {"method": "r²SCAN", "program": "dft", "energy_above_hull_meV_per_atom": 0, "magnetic_order": "none"}, "notes_on_the_results": {"notes": ["Every transition is moved up by 1.71 eV, which makes the least direct gap 3.68 eV, as in HSE06. That is also its band gap, to within 0.02 eV.", "The transition across r²SCAN's least direct gap, at the zone-boundary point k = (0.5, 0.5, 0.5), is forbidden or nearly so: its Kane energy 2|p|²/m is under 0.01 eV. The first transition at that point whose mean Kane energy is 1 eV or more lies 1.97 eV higher.", "Direct absorption that is under 1 per μm, but can still matter in a thick piece, begins at the least direct gap of 3.68 eV.", "Some polarisation reaches 1 per μm at 3.72 eV, but from 4.77 to 5.04 eV none does, and only at 5.21 eV do they all. The first polarisation lies at 31° from b and the last at 28° from c, 75° apart. In between, the strongest absorption falls back to 0.00 per μm, at 4.91 eV.", "Up to 11 eV, the mean ε₂, smoothed by 0.1 eV, has 5 peaks, of which the lowest in energy and the most prominent are 1.1 at 4.2 eV, 3.3 at 5.7 eV, 1.7 at 7.1 eV and 1.0 at 7.9 eV.", "A weaker band lies below the main absorption, and the onset at 1 per μm may be either's."]}, "run_times": {"this_property": ["HSE06 single point with band energies (13 atoms, 75 k-points, bands at 8 k-points): 21 s on 16 vCPUs (Intel Xeon).", "r²SCAN single point with independent-particle optics (13 atoms, 120 k-points, 60-point k-mesh for the optics, 82 bands, k·p interpolation between the k-points): 52 s on 4 vCPUs (Intel Xeon).", "r²SCAN single point with independent-particle optics (13 atoms, 120 k-points, 1 k-point for the optics, 24 empty bands): 23 s on 4 vCPUs (Intel Xeon).", "Together these used 11 vCPU-minutes."]}}